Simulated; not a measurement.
{"material": "amorphous Sr₀.₆Be₀.₄O₁ on GaN", "family": "amorphous insulators on GaN and silicon carbide", "design": {"channel": "GaN", "host": "Sr", "guest": "Be", "share": 0.4, "nitrogen": 0}, "what": "one periodic stack of amorphous Sr₀.₆Be₀.₄O₁ and GaN(0001), with two interfaces", "formula": "Be24Ga120Sr36H18N120O69", "method": "Quenched from the melt with the learned potential PET-MAD, and partly relaxed in r²SCAN with the channel's inner planes held. The barriers use this stack's line-up, HSE06 edges for the channel, and dielectric-dependent PBE0 edges for the vibrating glass. The channel is two mirrored halves, whose backs are capped with hydrogen and face each other across a gap.", "check_against_measurements": {"summary": "Barriers for holes were compared with 18 photoemission values from three groups, mostly of simple oxides on GaN. A change of insulator within one group's values was 0.63 eV off, against 1.03 eV for predicting no change, but among the metal oxides alone it was hardly better than predicting no change. Barriers for electrons failed the same check (1.6 eV off, no better than no change), and oxynitrides, the interface's own dipole and the other properties are unchecked.", "properties": {"barrier for holes": {"bar": "missed, with an error in a change of 0.63 eV, where 0.5 was allowed and predicting no change gives 1.03", "least_change_taken_as_resolved": "0.65 eV"}}, "failed": {"barrier for electrons": "an error in a change of 1.63 eV, against a bar of 0.50 and 1.60 for predicting no change"}}, "caveats": ["The hybrid's gaps of these glasses can miss those of real films by about 2 eV either way. Silica's is 9.9 eV against a measured 8.9 (Afanas'ev and Stesmans, 2000), and MgO's barriers on GaN are 2.3 eV for holes and 0.1 for electrons, against a measured 1.2 and 2.8 (Supardan and colleagues, 2019)."], "caution": "Some of these results are doubtful; see the notes after them.", "quench_ps": 13.8, "barriers_ev": {"electrons": 1.218, "holes": 1.141}, "r2scan_gap_at_one_k_point_ev": 2.294, "largest_force_left_ev_angstrom": 0.225, "structure_from_learned_potential": {"lattice_angstrom": [[9.567, 5.524, 0.0], [-9.567, 5.524, 0.0], [0.0, 0.0, 49.816]], "sites_fractional": [["Ga", 0.0032, 0.505, 0.5646], ["Ga", 0.1638, 0.8281, 0.5652], ["Ga", 0.018, 0.0121, 0.5658], ["Ga", 0.1693, 0.3317, 0.5501], ["Ga", 0.3303, 0.6632, 0.5638], ["Ga", 0.3486, 0.1668, 0.5653], ["Ga", 0.4915, 0.4916, 0.5647], ["Ga", 0.6637, 0.8369, 0.5635], ["Ga", 0.4972, 0.9993, 0.5547], ["Ga", 0.6769, 0.3412, 0.5666], ["Ga", 0.8292, 0.6841, 0.5649], ["Ga", 0.8366, 0.1678, 0.5659], ["N", 0.1667, 0.6656, 0.5502], ["N", 0.3277, 0.9944, 0.5491], ["N", 0.1818, 0.1696, 0.5493], ["N", 0.3351, 0.5015, 0.5482], ["N", 0.4949, 0.8304, 0.5489], ["N", 0.5097, 0.3353, 0.5511], ["N", 0.6555, 0.6652, 0.5508], ["N", 0.8414, 0.0039, 0.5523], ["N", 0.6701, 0.1688, 0.5516], ["N", 0.8374, 0.5115, 0.5521], ["N", 0.0037, 0.8407, 0.5512], ["N", 0.9993, 0.3329, 0.55], ["Ga", 0.1666, 0.6669, 0.5116], ["Ga", 0.3298, 0.9987, 0.5103], ["Ga", 0.168, 0.1617, 0.5099], ["Ga", 0.3382, 0.5045, 0.5095], ["Ga", 0.4995, 0.8309, 0.51], ["Ga", 0.5016, 0.3337, 0.5121], ["Ga", 0.6655, 0.6661, 0.5118], ["Ga", 0.8351, 0.0006, 0.5125], ["Ga", 0.6693, 0.1699, 0.5111], ["Ga", 0.8336, 0.5025, 0.5125], ["Ga", 0.0002, 0.8336, 0.5121], ["Ga", 0.9958, 0.3338, 0.5102], ["N", 0.0, 0.5, 0.4982], ["N", 0.1667, 0.8333, 0.4982], ["N", 0.0, 0.0, 0.4982], ["N", 0.1667, 0.3333, 0.4982], ["N", 0.3333, 0.6667, 0.4982], ["N", 0.3333, 0.1667, 0.4982], ["N", 0.5, 0.5, 0.4982], ["N", 0.6667, 0.8333, 0.4982], ["N", 0.5, 0.0, 0.4982], ["N", 0.6667, 0.3333, 0.4982], ["N", 0.8333, 0.6667, 0.4982], ["N", 0.8333, 0.1667, 0.4982], ["Ga", 0.0, 0.5, 0.459], ["Ga", 0.1667, 0.8333, 0.459], ["Ga", 0.0, 0.0, 0.459], ["Ga", 0.1667, 0.3333, 0.459], ["Ga", 0.3333, 0.6667, 0.459], ["Ga", 0.3333, 0.1667, 0.459], ["Ga", 0.5, 0.5, 0.459], ["Ga", 0.6667, 0.8333, 0.459], ["Ga", 0.5, 0.0, 0.459], ["Ga", 0.6667, 0.3333, 0.459], ["Ga", 0.8333, 0.6667, 0.459], ["Ga", 0.8333, 0.1667, 0.459], ["N", 0.1667, 0.6667, 0.4461], ["N", 0.3333, 1.0, 0.4461], ["N", 0.1667, 0.1667, 0.4461], ["N", 0.3333, 0.5, 0.4461], ["N", 0.5, 0.8333, 0.4461], ["N", 0.5, 0.3333, 0.4461], ["N", 0.6667, 0.6667, 0.4461], ["N", 0.8333, 1.0, 0.4461], ["N", 0.6667, 0.1667, 0.4461], ["N", 0.8333, 0.5, 0.4461], ["N", 0.0, 0.8333, 0.4461], ["N", 1.0, 0.3333, 0.4461], ["Ga", 0.1667, 0.6667, 0.4068], ["Ga", 0.3333, 1.0, 0.4068], ["Ga", 0.1667, 0.1667, 0.4068], ["Ga", 0.3333, 0.5, 0.4068], ["Ga", 0.5, 0.8333, 0.4068], ["Ga", 0.5, 0.3333, 0.4068], ["Ga", 0.6667, 0.6667, 0.4068], ["Ga", 0.8333, 1.0, 0.4068], ["Ga", 0.6667, 0.1667, 0.4068], ["Ga", 0.8333, 0.5, 0.4068], ["Ga", 0.0, 0.8333, 0.4068], ["Ga", 1.0, 0.3333, 0.4068], ["N", 0.0, 0.5, 0.394], ["N", 0.1667, 0.8333, 0.394], ["N", 0.0, 0.0, 0.394], ["N", 0.1667, 0.3333, 0.394], ["N", 0.3333, 0.6667, 0.394], ["N", 0.3333, 0.1667, 0.394], ["N", 0.5, 0.5, 0.394], ["N", 0.6667, 0.8333, 0.394], ["N", 0.5, 0.0, 0.394], ["N", 0.6667, 0.3333, 0.394], ["N", 0.8333, 0.6667, 0.394], ["N", 0.8333, 0.1667, 0.394], ["Ga", 0.0, 0.5, 0.3547], ["Ga", 0.1667, 0.8333, 0.3547], ["Ga", 0.0, 0.0, 0.3547], ["Ga", 0.1667, 0.3333, 0.3547], ["Ga", 0.3333, 0.6667, 0.3547], ["Ga", 0.3333, 0.1667, 0.3547], ["Ga", 0.5, 0.5, 0.3547], ["Ga", 0.6667, 0.8333, 0.3547], ["Ga", 0.5, 0.0, 0.3547], ["Ga", 0.6667, 0.3333, 0.3547], ["Ga", 0.8333, 0.6667, 0.3547], ["Ga", 0.8333, 0.1667, 0.3547], ["N", 0.1667, 0.6667, 0.3418], ["N", 0.3333, 1.0, 0.3418], ["N", 0.1667, 0.1667, 0.3418], ["N", 0.3333, 0.5, 0.3418], ["N", 0.5, 0.8333, 0.3418], ["N", 0.5, 0.3333, 0.3418], ["N", 0.6667, 0.6667, 0.3418], ["N", 0.8333, 1.0, 0.3418], ["N", 0.6667, 0.1667, 0.3418], ["N", 0.8333, 0.5, 0.3418], ["N", 0.0, 0.8333, 0.3418], ["N", 1.0, 0.3333, 0.3418], ["H", 0.3333, 1.0, 0.3214], ["H", 0.1667, 0.1667, 0.3214], ["H", 0.3333, 0.5, 0.3214], ["H", 0.5, 0.8333, 0.3214], ["H", 0.6667, 0.6667, 0.3214], ["H", 0.6667, 0.1667, 0.3214], ["H", 0.8333, 0.5, 0.3214], ["H", 0.0, 0.8333, 0.3214], ["H", 1.0, 0.3333, 0.3214], ["Ga", 0.994, 0.4973, 0.0011], ["Ga", 0.164, 0.8303, 0.0009], ["Ga", 0.0039, 0.0002, 0.0021], ["Ga", 0.1605, 0.3319, 0.9994], ["Ga", 0.334, 0.6697, 0.9975], ["Ga", 0.3389, 0.168, 0.0007], ["Ga", 0.4966, 0.4992, 0.998], ["Ga", 0.6698, 0.8367, 0.9978], ["Ga", 0.5012, 0.9968, 0.0003], ["Ga", 0.6687, 0.3361, 0.9974], ["Ga", 0.8367, 0.6691, 0.0012], ["Ga", 0.8277, 0.1621, 0.0023], ["N", 0.1636, 0.6636, 0.0121], ["N", 0.334, 0.9971, 0.0127], ["N", 0.171, 0.1709, 0.0128], ["N", 0.3286, 0.5002, 0.0113], ["N", 0.5019, 0.8309, 0.0127], ["N", 0.5026, 0.3352, 0.012], ["N", 0.6653, 0.6676, 0.0114], ["N", 0.8356, 0.9989, 0.0132], ["N", 0.6629, 0.1675, 0.0128], ["N", 0.8305, 0.4994, 0.0133], ["N", 0.0021, 0.8342, 0.0149], ["N", 0.9962, 0.3316, 0.0136], ["Ga", 0.1668, 0.6662, 0.0518], ["Ga", 0.3337, 0.9995, 0.0521], ["Ga", 0.1677, 0.1679, 0.0522], ["Ga", 0.333, 0.5005, 0.0511], ["Ga", 0.5004, 0.8325, 0.0516], ["Ga", 0.5012, 0.3343, 0.0515], ["Ga", 0.666, 0.6671, 0.0512], ["Ga", 0.833, 0.999, 0.0523], ["Ga", 0.6657, 0.1674, 0.052], ["Ga", 0.8325, 0.4994, 0.0522], ["Ga", 0.0003, 0.8331, 0.0531], ["Ga", 0.0001, 0.3333, 0.0525], ["N", 0.0, 0.5, 0.065], ["N", 0.1667, 0.8333, 0.065], ["N", 0.0, 0.0, 0.065], ["N", 0.1667, 0.3333, 0.065], ["N", 0.3333, 0.6667, 0.065], ["N", 0.3333, 0.1667, 0.065], ["N", 0.5, 0.5, 0.065], ["N", 0.6667, 0.8333, 0.065], ["N", 0.5, 0.0, 0.065], ["N", 0.6667, 0.3333, 0.065], ["N", 0.8333, 0.6667, 0.065], ["N", 0.8333, 0.1667, 0.065], ["Ga", 0.0, 0.5, 0.1043], ["Ga", 0.1667, 0.8333, 0.1043], ["Ga", 0.0, 0.0, 0.1043], ["Ga", 0.1667, 0.3333, 0.1043], ["Ga", 0.3333, 0.6667, 0.1043], ["Ga", 0.3333, 0.1667, 0.1043], ["Ga", 0.5, 0.5, 0.1043], ["Ga", 0.6667, 0.8333, 0.1043], ["Ga", 0.5, 0.0, 0.1043], ["Ga", 0.6667, 0.3333, 0.1043], ["Ga", 0.8333, 0.6667, 0.1043], ["Ga", 0.8333, 0.1667, 0.1043], ["N", 0.1667, 0.6667, 0.1171], ["N", 0.3333, 1.0, 0.1171], ["N", 0.1667, 0.1667, 0.1171], ["N", 0.3333, 0.5, 0.1171], ["N", 0.5, 0.8333, 0.1171], ["N", 0.5, 0.3333, 0.1171], ["N", 0.6667, 0.6667, 0.1171], ["N", 0.8333, 1.0, 0.1171], ["N", 0.6667, 0.1667, 0.1171], ["N", 0.8333, 0.5, 0.1171], ["N", 0.0, 0.8333, 0.1171], ["N", 1.0, 0.3333, 0.1171], ["Ga", 0.1667, 0.6667, 0.1564], ["Ga", 0.3333, 1.0, 0.1564], ["Ga", 0.1667, 0.1667, 0.1564], ["Ga", 0.3333, 0.5, 0.1564], ["Ga", 0.5, 0.8333, 0.1564], ["Ga", 0.5, 0.3333, 0.1564], ["Ga", 0.6667, 0.6667, 0.1564], ["Ga", 0.8333, 1.0, 0.1564], ["Ga", 0.6667, 0.1667, 0.1564], ["Ga", 0.8333, 0.5, 0.1564], ["Ga", 0.0, 0.8333, 0.1564], ["Ga", 1.0, 0.3333, 0.1564], ["N", 0.0, 0.5, 0.1693], ["N", 0.1667, 0.8333, 0.1693], ["N", 0.0, 0.0, 0.1693], ["N", 0.1667, 0.3333, 0.1693], ["N", 0.3333, 0.6667, 0.1693], ["N", 0.3333, 0.1667, 0.1693], ["N", 0.5, 0.5, 0.1693], ["N", 0.6667, 0.8333, 0.1693], ["N", 0.5, 0.0, 0.1693], ["N", 0.6667, 0.3333, 0.1693], ["N", 0.8333, 0.6667, 0.1693], ["N", 0.8333, 0.1667, 0.1693], ["Ga", 0.0, 0.5, 0.2085], ["Ga", 0.1667, 0.8333, 0.2085], ["Ga", 0.0, 0.0, 0.2085], ["Ga", 0.1667, 0.3333, 0.2085], ["Ga", 0.3333, 0.6667, 0.2085], ["Ga", 0.3333, 0.1667, 0.2085], ["Ga", 0.5, 0.5, 0.2085], ["Ga", 0.6667, 0.8333, 0.2085], ["Ga", 0.5, 0.0, 0.2085], ["Ga", 0.6667, 0.3333, 0.2085], ["Ga", 0.8333, 0.6667, 0.2085], ["Ga", 0.8333, 0.1667, 0.2085], ["N", 0.1667, 0.6667, 0.2214], ["N", 0.3333, 1.0, 0.2214], ["N", 0.1667, 0.1667, 0.2214], ["N", 0.3333, 0.5, 0.2214], ["N", 0.5, 0.8333, 0.2214], ["N", 0.5, 0.3333, 0.2214], ["N", 0.6667, 0.6667, 0.2214], ["N", 0.8333, 1.0, 0.2214], ["N", 0.6667, 0.1667, 0.2214], ["N", 0.8333, 0.5, 0.2214], ["N", 0.0, 0.8333, 0.2214], ["N", 1.0, 0.3333, 0.2214], ["H", 0.3333, 1.0, 0.2419], ["H", 0.1667, 0.1667, 0.2419], ["H", 0.3333, 0.5, 0.2419], ["H", 0.5, 0.8333, 0.2419], ["H", 0.6667, 0.6667, 0.2419], ["H", 0.6667, 0.1667, 0.2419], ["H", 0.8333, 0.5, 0.2419], ["H", 0.0, 0.8333, 0.2419], ["H", 1.0, 0.3333, 0.2419], ["O", 0.7111, 0.9662, 0.6595], ["O", 0.2525, 0.2503, 0.8567], ["O", 0.5453, 0.818, 0.6998], ["O", 0.368, 0.863, 0.9183], ["Be", 0.4062, 0.7446, 0.8392], ["O", 0.4382, 0.4454, 0.5999], ["O", 0.7079, 0.6383, 0.8389], ["O", 0.7537, 0.8942, 0.8594], ["O", 0.9747, 0.6061, 0.8203], ["O", 0.8296, 0.1685, 0.9648], ["O", 0.8651, 0.5118, 0.9191], ["Sr", 0.2593, 0.3889, 0.6951], ["Be", 0.1147, 0.1844, 0.7532], ["O", 0.4806, 0.4922, 0.9617], ["Be", 0.5591, 0.8643, 0.6698], ["O", 0.4394, 0.8111, 0.6502], ["Be", 0.9891, 0.8261, 0.9531], ["Sr", 0.7668, 0.8075, 0.6891], ["O", 0.249, 0.0065, 0.6842], ["Be", 0.1877, 0.0048, 0.9615], ["Sr", 0.948, 0.2586, 0.787], ["Be", 0.8637, 0.3446, 0.6136], ["O", 0.1434, 0.7005, 0.7823], ["O", 0.6722, 0.059, 0.7866], ["Be", 0.9681, 0.3142, 0.9625], ["Sr", 0.7232, 0.4443, 0.8131], ["O", 0.0648, 0.8938, 0.871], ["Sr", 0.1618, 0.3637, 0.609], ["Sr", 0.8477, 0.9766, 0.62], ["O", 0.0627, 0.7707, 0.6593], ["O", 0.515, 0.1596, 0.7043], ["Sr", 0.5128, 0.3906, 0.8647], ["O", 0.8091, 0.7359, 0.5993], ["O", 0.9813, 0.3536, 0.694], ["O", 0.695, 0.8755, 0.9608], ["O", 0.3608, 0.5828, 0.7268], ["O", 0.1602, 0.4286, 0.6531], ["Be", 0.388, 0.1813, 0.7474], ["Sr", 0.6783, 0.6555, 0.9389], ["Sr", 0.8734, 0.6573, 0.8844], ["O", 0.387, 0.0433, 0.7544], ["Sr", 0.7645, 0.9472, 0.7564], ["O", 0.0039, 0.4787, 0.6009], ["O", 0.6453, 0.6551, 0.8897], ["Be", 0.2493, 0.1929, 0.8854], ["O", 0.3858, 0.2218, 0.8992], ["Sr", 0.4111, 0.4647, 0.7627], ["O", 0.6339, 0.8762, 0.5976], ["Sr", 0.3208, 0.9925, 0.8608], ["Sr", 0.2111, 0.4427, 0.8339], ["O", 0.3991, 0.1364, 0.5983], ["Sr", 0.3674, 0.8901, 0.7104], ["O", 0.4754, 0.6502, 0.8412], ["Sr", 0.9164, 0.0532, 0.9343], ["Sr", 0.723, 0.1928, 0.6805], ["Sr", 0.1258, 0.6629, 0.934], ["Be", 0.0113, 0.3791, 0.6631], ["Be", 0.681, 0.7318, 0.8609], ["Be", 0.4087, 0.1175, 0.6799], ["Be", 0.9694, 0.6156, 0.784], ["Sr", 0.5315, 0.6665, 0.6239], ["O", 0.4969, 0.4575, 0.8087], ["O", 0.6929, 0.039, 0.9204], ["O", 0.0025, 0.071, 0.7718], ["Be", 0.1296, 0.662, 0.813], ["O", 0.039, 0.9893, 0.9655], ["O", 0.87, 0.6891, 0.9653], ["O", 0.7099, 0.4449, 0.7003], ["Be", 0.558, 0.5912, 0.8258], ["O", 0.0729, 0.0794, 0.6008], ["O", 0.9743, 0.8399, 0.9214], ["O", 0.5219, 0.9856, 0.9631], ["O", 0.2241, 0.9799, 0.8166], ["Be", 0.5465, 0.3174, 0.709], ["Be", 0.83, 0.4486, 0.9472], ["Be", 0.0994, 0.8736, 0.6846], ["O", 0.3262, 0.1392, 0.963], ["O", 0.677, 0.593, 0.6583], ["Sr", 0.7504, 0.5687, 0.7436], ["O", 0.8027, 0.141, 0.7256], ["Sr", 0.5584, 0.0241, 0.6203], ["O", 0.5264, 0.3308, 0.7422], ["Sr", 0.1063, 0.8881, 0.7493], ["O", 0.261, 0.1975, 0.7531], ["O", 0.1103, 0.1094, 0.9024], ["Sr", 0.269, 0.2035, 0.8051], ["O", 0.4696, 0.8963, 0.8488], ["O", 0.1458, 0.716, 0.7222], ["O", 0.1539, 0.8071, 0.6013], ["Sr", 0.2134, 0.9979, 0.63], ["O", 0.9067, 0.7151, 0.7767], ["O", 0.6851, 0.3524, 0.9605], ["Sr", 0.1459, 0.5394, 0.7494], ["Sr", 0.6922, 0.0951, 0.8359], ["Sr", 0.6534, 0.2003, 0.7512], ["O", 0.4673, 0.363, 0.6853], ["Sr", 0.3008, 0.3117, 0.9387], ["O", 0.5866, 0.2471, 0.8417], ["Be", 0.4045, 0.849, 0.9475], ["O", 0.967, 0.4561, 0.9634], ["O", 0.8876, 0.3721, 0.6466], ["Be", 0.6711, 0.0066, 0.9514], ["Sr", 0.5316, 0.1533, 0.9301], ["O", 0.9774, 0.8323, 0.7053], ["O", 0.8478, 0.1931, 0.603], ["Sr", 0.3757, 0.9157, 0.7952], ["O", 0.3265, 0.706, 0.9619], ["Be", 0.6213, 0.4803, 0.6801], ["Be", 0.5091, 0.6986, 0.7205], ["Sr", 0.9628, 0.5851, 0.6928], ["Sr", 0.984, 0.0834, 0.8597], ["O", 0.3214, 0.6233, 0.599], ["Be", 0.9525, 0.2492, 0.718], ["O", 0.2569, 0.6807, 0.8279], ["O", 0.477, 0.1255, 0.6526], ["Sr", 0.5543, 0.8456, 0.8925], ["O", 0.9582, 0.2429, 0.8336], ["O", 0.8737, 0.4532, 0.771], ["O", 0.6396, 0.7066, 0.7344], ["O", 0.0841, 0.2753, 0.7332], ["O", 0.7218, 0.3545, 0.6031], ["O", 0.1526, 0.8508, 0.9629], ["Be", 0.0596, 0.9449, 0.8993], ["Sr", 0.2075, 0.6718, 0.6336], ["Sr", 0.8879, 0.6158, 0.6256], ["Sr", 0.5275, 0.3339, 0.629], ["Sr", 0.969, 0.8228, 0.8204], ["O", 0.199, 0.3962, 0.7874], ["O", 0.1069, 0.3099, 0.9623]]}, "structure_after_r2scan": {"lattice_angstrom": [[9.567, 5.524, 0.0], [-9.567, 5.524, 0.0], [0.0, 0.0, 49.816]], "sites_fractional": [["Ga", 0.9997, 0.5054, 0.5649], ["Ga", 0.1754, 0.8335, 0.5654], ["Ga", 0.0107, 0.0101, 0.5661], ["Ga", 0.1723, 0.3347, 0.5518], ["Ga", 0.3255, 0.6572, 0.5655], ["Ga", 0.3437, 0.1681, 0.5644], ["Ga", 0.5004, 0.4971, 0.5642], ["Ga", 0.6594, 0.8344, 0.5644], ["Ga", 0.5005, 0.0006, 0.554], ["Ga", 0.6735, 0.3411, 0.5662], ["Ga", 0.8357, 0.6884, 0.5649], ["Ga", 0.835, 0.1687, 0.5659], ["N", 0.1659, 0.6645, 0.5506], ["N", 0.3332, 0.9996, 0.5487], ["N", 0.1764, 0.1686, 0.5494], ["N", 0.3389, 0.5028, 0.5487], ["N", 0.4911, 0.8275, 0.5495], ["N", 0.5076, 0.3347, 0.5506], ["N", 0.6625, 0.6702, 0.5507], ["N", 0.8358, 0.0022, 0.5525], ["N", 0.6713, 0.1711, 0.5511], ["N", 0.8356, 0.5118, 0.552], ["N", 0.0115, 0.8442, 0.5517], ["N", 0.0008, 0.3346, 0.5507], ["Ga", 0.1666, 0.6667, 0.5119], ["Ga", 0.3302, 0.9992, 0.5101], ["Ga", 0.1676, 0.1627, 0.5102], ["Ga", 0.338, 0.5043, 0.5099], ["Ga", 0.4989, 0.8298, 0.5105], ["Ga", 0.5015, 0.3337, 0.5119], ["Ga", 0.6664, 0.6669, 0.5118], ["Ga", 0.8341, 0.0001, 0.5126], ["Ga", 0.6698, 0.1706, 0.5109], ["Ga", 0.8334, 0.5027, 0.5125], ["Ga", 0.0016, 0.8344, 0.5124], ["Ga", 0.9968, 0.334, 0.5107], ["N", 0.0, 0.5, 0.4982], ["N", 0.1667, 0.8333, 0.4982], ["N", 0.0, 0.0, 0.4982], ["N", 0.1667, 0.3333, 0.4982], ["N", 0.3333, 0.6667, 0.4982], ["N", 0.3333, 0.1667, 0.4982], ["N", 0.5, 0.5, 0.4982], ["N", 0.6667, 0.8333, 0.4982], ["N", 0.5, 0.0, 0.4982], ["N", 0.6667, 0.3333, 0.4982], ["N", 0.8333, 0.6667, 0.4982], ["N", 0.8333, 0.1667, 0.4982], ["Ga", 0.0, 0.5, 0.459], ["Ga", 0.1667, 0.8333, 0.459], ["Ga", 0.0, 0.0, 0.459], ["Ga", 0.1667, 0.3333, 0.459], ["Ga", 0.3333, 0.6667, 0.459], ["Ga", 0.3333, 0.1667, 0.459], ["Ga", 0.5, 0.5, 0.459], ["Ga", 0.6667, 0.8333, 0.459], ["Ga", 0.5, 0.0, 0.459], ["Ga", 0.6667, 0.3333, 0.459], ["Ga", 0.8333, 0.6667, 0.459], ["Ga", 0.8333, 0.1667, 0.459], ["N", 0.1667, 0.6667, 0.4461], ["N", 0.3333, 1.0, 0.4461], ["N", 0.1667, 0.1667, 0.4461], ["N", 0.3333, 0.5, 0.4461], ["N", 0.5, 0.8333, 0.4461], ["N", 0.5, 0.3333, 0.4461], ["N", 0.6667, 0.6667, 0.4461], ["N", 0.8333, 1.0, 0.4461], ["N", 0.6667, 0.1667, 0.4461], ["N", 0.8333, 0.5, 0.4461], ["N", 0.0, 0.8333, 0.4461], ["N", 1.0, 0.3333, 0.4461], ["Ga", 0.1667, 0.6667, 0.4068], ["Ga", 0.3333, 1.0, 0.4068], ["Ga", 0.1667, 0.1667, 0.4068], ["Ga", 0.3333, 0.5, 0.4068], ["Ga", 0.5, 0.8333, 0.4068], ["Ga", 0.5, 0.3333, 0.4068], ["Ga", 0.6667, 0.6667, 0.4068], ["Ga", 0.8333, 1.0, 0.4068], ["Ga", 0.6667, 0.1667, 0.4068], ["Ga", 0.8333, 0.5, 0.4068], ["Ga", 0.0, 0.8333, 0.4068], ["Ga", 1.0, 0.3333, 0.4068], ["N", 0.0, 0.5, 0.394], ["N", 0.1667, 0.8333, 0.394], ["N", 0.0, 0.0, 0.394], ["N", 0.1667, 0.3333, 0.394], ["N", 0.3333, 0.6667, 0.394], ["N", 0.3333, 0.1667, 0.394], ["N", 0.5, 0.5, 0.394], ["N", 0.6667, 0.8333, 0.394], ["N", 0.5, 0.0, 0.394], ["N", 0.6667, 0.3333, 0.394], ["N", 0.8333, 0.6667, 0.394], ["N", 0.8333, 0.1667, 0.394], ["Ga", 0.0, 0.5, 0.3547], ["Ga", 0.1667, 0.8333, 0.3547], ["Ga", 0.0, 0.0, 0.3547], ["Ga", 0.1667, 0.3333, 0.3547], ["Ga", 0.3333, 0.6667, 0.3547], ["Ga", 0.3333, 0.1667, 0.3547], ["Ga", 0.5, 0.5, 0.3547], ["Ga", 0.6667, 0.8333, 0.3547], ["Ga", 0.5, 0.0, 0.3547], ["Ga", 0.6667, 0.3333, 0.3547], ["Ga", 0.8333, 0.6667, 0.3547], ["Ga", 0.8333, 0.1667, 0.3547], ["N", 0.1667, 0.6667, 0.3418], ["N", 0.3333, 1.0, 0.3418], ["N", 0.1667, 0.1667, 0.3418], ["N", 0.3333, 0.5, 0.3418], ["N", 0.5, 0.8333, 0.3418], ["N", 0.5, 0.3333, 0.3418], ["N", 0.6667, 0.6667, 0.3418], ["N", 0.8333, 1.0, 0.3418], ["N", 0.6667, 0.1667, 0.3418], ["N", 0.8333, 0.5, 0.3418], ["N", 0.0, 0.8333, 0.3418], ["N", 1.0, 0.3333, 0.3418], ["H", 0.3333, 1.0, 0.3214], ["H", 0.1667, 0.1667, 0.3214], ["H", 0.3333, 0.5, 0.3214], ["H", 0.5, 0.8333, 0.3214], ["H", 0.6667, 0.6667, 0.3214], ["H", 0.6667, 0.1667, 0.3214], ["H", 0.8333, 0.5, 0.3214], ["H", 0.0, 0.8333, 0.3214], ["H", 1.0, 0.3333, 0.3214], ["Ga", 0.9928, 0.4983, 0.0009], ["Ga", 0.1634, 0.8317, 0.001], ["Ga", 0.0026, 0.0012, 0.0019], ["Ga", 0.1616, 0.3346, 0.9997], ["Ga", 0.33, 0.668, 0.9972], ["Ga", 0.3379, 0.1682, 0.001], ["Ga", 0.4958, 0.4992, 0.9983], ["Ga", 0.667, 0.8334, 0.9982], ["Ga", 0.4989, 0.9942, 0.0002], ["Ga", 0.6665, 0.335, 0.9979], ["Ga", 0.8366, 0.6697, 0.0018], ["Ga", 0.8286, 0.1637, 0.0009], ["N", 0.162, 0.6645, 0.0123], ["N", 0.3338, 0.9976, 0.0129], ["N", 0.1698, 0.1713, 0.0128], ["N", 0.3293, 0.5018, 0.0117], ["N", 0.4992, 0.8288, 0.0126], ["N", 0.5014, 0.3351, 0.0124], ["N", 0.6649, 0.6666, 0.0118], ["N", 0.8336, 0.9989, 0.0127], ["N", 0.662, 0.1654, 0.0123], ["N", 0.8293, 0.4988, 0.0135], ["N", 0.0021, 0.8363, 0.015], ["N", 0.9959, 0.3332, 0.0137], ["Ga", 0.1665, 0.6662, 0.0517], ["Ga", 0.3337, 0.9996, 0.0521], ["Ga", 0.1674, 0.168, 0.0521], ["Ga", 0.3329, 0.5008, 0.0511], ["Ga", 0.4999, 0.832, 0.0516], ["Ga", 0.501, 0.3343, 0.0516], ["Ga", 0.6658, 0.6668, 0.0514], ["Ga", 0.8328, 0.9993, 0.052], ["Ga", 0.6657, 0.167, 0.0517], ["Ga", 0.8325, 0.4993, 0.0522], ["Ga", 0.0004, 0.8336, 0.0531], ["Ga", 0.9998, 0.3334, 0.0524], ["N", 0.0, 0.5, 0.065], ["N", 0.1667, 0.8333, 0.065], ["N", 0.0, 0.0, 0.065], ["N", 0.1667, 0.3333, 0.065], ["N", 0.3333, 0.6667, 0.065], ["N", 0.3333, 0.1667, 0.065], ["N", 0.5, 0.5, 0.065], ["N", 0.6667, 0.8333, 0.065], ["N", 0.5, 0.0, 0.065], ["N", 0.6667, 0.3333, 0.065], ["N", 0.8333, 0.6667, 0.065], ["N", 0.8333, 0.1667, 0.065], ["Ga", 0.0, 0.5, 0.1043], ["Ga", 0.1667, 0.8333, 0.1043], ["Ga", 0.0, 0.0, 0.1043], ["Ga", 0.1667, 0.3333, 0.1043], ["Ga", 0.3333, 0.6667, 0.1043], ["Ga", 0.3333, 0.1667, 0.1043], ["Ga", 0.5, 0.5, 0.1043], ["Ga", 0.6667, 0.8333, 0.1043], ["Ga", 0.5, 0.0, 0.1043], ["Ga", 0.6667, 0.3333, 0.1043], ["Ga", 0.8333, 0.6667, 0.1043], ["Ga", 0.8333, 0.1667, 0.1043], ["N", 0.1667, 0.6667, 0.1171], ["N", 0.3333, 1.0, 0.1171], ["N", 0.1667, 0.1667, 0.1171], ["N", 0.3333, 0.5, 0.1171], ["N", 0.5, 0.8333, 0.1171], ["N", 0.5, 0.3333, 0.1171], ["N", 0.6667, 0.6667, 0.1171], ["N", 0.8333, 1.0, 0.1171], ["N", 0.6667, 0.1667, 0.1171], ["N", 0.8333, 0.5, 0.1171], ["N", 0.0, 0.8333, 0.1171], ["N", 1.0, 0.3333, 0.1171], ["Ga", 0.1667, 0.6667, 0.1564], ["Ga", 0.3333, 1.0, 0.1564], ["Ga", 0.1667, 0.1667, 0.1564], ["Ga", 0.3333, 0.5, 0.1564], ["Ga", 0.5, 0.8333, 0.1564], ["Ga", 0.5, 0.3333, 0.1564], ["Ga", 0.6667, 0.6667, 0.1564], ["Ga", 0.8333, 1.0, 0.1564], ["Ga", 0.6667, 0.1667, 0.1564], ["Ga", 0.8333, 0.5, 0.1564], ["Ga", 0.0, 0.8333, 0.1564], ["Ga", 1.0, 0.3333, 0.1564], ["N", 0.0, 0.5, 0.1693], ["N", 0.1667, 0.8333, 0.1693], ["N", 0.0, 0.0, 0.1693], ["N", 0.1667, 0.3333, 0.1693], ["N", 0.3333, 0.6667, 0.1693], ["N", 0.3333, 0.1667, 0.1693], ["N", 0.5, 0.5, 0.1693], ["N", 0.6667, 0.8333, 0.1693], ["N", 0.5, 0.0, 0.1693], ["N", 0.6667, 0.3333, 0.1693], ["N", 0.8333, 0.6667, 0.1693], ["N", 0.8333, 0.1667, 0.1693], ["Ga", 0.0, 0.5, 0.2085], ["Ga", 0.1667, 0.8333, 0.2085], ["Ga", 0.0, 0.0, 0.2085], ["Ga", 0.1667, 0.3333, 0.2085], ["Ga", 0.3333, 0.6667, 0.2085], ["Ga", 0.3333, 0.1667, 0.2085], ["Ga", 0.5, 0.5, 0.2085], ["Ga", 0.6667, 0.8333, 0.2085], ["Ga", 0.5, 0.0, 0.2085], ["Ga", 0.6667, 0.3333, 0.2085], ["Ga", 0.8333, 0.6667, 0.2085], ["Ga", 0.8333, 0.1667, 0.2085], ["N", 0.1667, 0.6667, 0.2214], ["N", 0.3333, 1.0, 0.2214], ["N", 0.1667, 0.1667, 0.2214], ["N", 0.3333, 0.5, 0.2214], ["N", 0.5, 0.8333, 0.2214], ["N", 0.5, 0.3333, 0.2214], ["N", 0.6667, 0.6667, 0.2214], ["N", 0.8333, 1.0, 0.2214], ["N", 0.6667, 0.1667, 0.2214], ["N", 0.8333, 0.5, 0.2214], ["N", 0.0, 0.8333, 0.2214], ["N", 1.0, 0.3333, 0.2214], ["H", 0.3333, 1.0, 0.2419], ["H", 0.1667, 0.1667, 0.2419], ["H", 0.3333, 0.5, 0.2419], ["H", 0.5, 0.8333, 0.2419], ["H", 0.6667, 0.6667, 0.2419], ["H", 0.6667, 0.1667, 0.2419], ["H", 0.8333, 0.5, 0.2419], ["H", 0.0, 0.8333, 0.2419], ["H", 1.0, 0.3333, 0.2419], ["O", 0.6715, 0.9187, 0.6607], ["O", 0.2482, 0.2429, 0.8576], ["O", 0.5031, 0.7873, 0.7022], ["O", 0.3505, 0.851, 0.9176], ["Be", 0.4069, 0.707, 0.8363], ["O", 0.4785, 0.4719, 0.6], ["O", 0.7125, 0.6083, 0.8399], ["O", 0.7395, 0.8688, 0.8575], ["O", 0.9893, 0.5788, 0.8265], ["O", 0.8447, 0.1807, 0.9642], ["O", 0.8423, 0.505, 0.9195], ["Sr", 0.2155, 0.3066, 0.6976], ["Be", 0.066, 0.1374, 0.7494], ["O", 0.48, 0.4898, 0.9622], ["Be", 0.5205, 0.8321, 0.6722], ["O", 0.3957, 0.7882, 0.6538], ["Be", 0.9863, 0.8294, 0.9535], ["Sr", 0.7256, 0.7734, 0.692], ["O", 0.2233, 0.0126, 0.6799], ["Be", 0.1852, 0.0078, 0.9614], ["Sr", 0.9366, 0.2254, 0.7862], ["Be", 0.8463, 0.3412, 0.614], ["O", 0.1166, 0.6304, 0.7801], ["O", 0.6234, 0.0173, 0.7865], ["Be", 0.978, 0.3242, 0.9623], ["Sr", 0.7416, 0.4124, 0.8184], ["O", 0.061, 0.8821, 0.8713], ["Sr", 0.114, 0.3375, 0.6111], ["Sr", 0.8262, 0.9721, 0.6218], ["O", 0.0354, 0.7622, 0.6563], ["O", 0.4941, 0.1421, 0.705], ["Sr", 0.5044, 0.3874, 0.8682], ["O", 0.835, 0.7543, 0.599], ["O", 0.9406, 0.3403, 0.6971], ["O", 0.6836, 0.8607, 0.961], ["O", 0.3221, 0.5255, 0.7235], ["O", 0.1187, 0.3698, 0.6569], ["Be", 0.3404, 0.1417, 0.7447], ["Sr", 0.6814, 0.6276, 0.9378], ["Sr", 0.8629, 0.6521, 0.8827], ["O", 0.3409, 0.0068, 0.753], ["Sr", 0.7104, 0.913, 0.7546], ["O", 0.9862, 0.4811, 0.6015], ["O", 0.6237, 0.6334, 0.889], ["Be", 0.2378, 0.1798, 0.8859], ["O", 0.3732, 0.2117, 0.9009], ["Sr", 0.3547, 0.4185, 0.7635], ["O", 0.6164, 0.8605, 0.5987], ["Sr", 0.3166, 0.9652, 0.8622], ["Sr", 0.1655, 0.3968, 0.8374], ["O", 0.368, 0.1392, 0.599], ["Sr", 0.3337, 0.8814, 0.7044], ["O", 0.4972, 0.629, 0.8387], ["Sr", 0.9004, 0.0464, 0.9337], ["Sr", 0.6896, 0.1601, 0.6797], ["Sr", 0.1066, 0.6657, 0.9333], ["Be", 0.9818, 0.3594, 0.6665], ["Be", 0.6538, 0.7032, 0.8579], ["Be", 0.3966, 0.1343, 0.6787], ["Be", 0.9526, 0.5714, 0.7783], ["Sr", 0.5041, 0.6553, 0.6268], ["O", 0.5409, 0.4642, 0.7989], ["O", 0.6706, 0.0121, 0.9205], ["O", 0.95, 0.0164, 0.7651], ["Be", 0.1233, 0.6136, 0.8112], ["O", 0.0356, 0.9917, 0.965], ["O", 0.873, 0.6915, 0.9662], ["O", 0.668, 0.4375, 0.706], ["Be", 0.5797, 0.571, 0.8214], ["O", 0.0519, 0.0798, 0.6009], ["O", 0.9705, 0.8316, 0.9217], ["O", 0.5062, 0.9701, 0.9628], ["O", 0.2246, 0.953, 0.8172], ["Be", 0.52, 0.2933, 0.7123], ["Be", 0.8217, 0.4401, 0.9474], ["Be", 0.0742, 0.8738, 0.6805], ["O", 0.3243, 0.1408, 0.9635], ["O", 0.6458, 0.5625, 0.6602], ["Sr", 0.6854, 0.5284, 0.7546], ["O", 0.7605, 0.112, 0.725], ["Sr", 0.4785, 0.97, 0.6192], ["O", 0.4772, 0.2925, 0.7435], ["Sr", 0.0671, 0.8725, 0.7456], ["O", 0.2094, 0.1558, 0.7426], ["O", 0.0933, 0.0968, 0.9009], ["Sr", 0.3276, 0.1984, 0.812], ["O", 0.4479, 0.8479, 0.8501], ["O", 0.1141, 0.7024, 0.7177], ["O", 0.2154, 0.8315, 0.6009], ["Sr", 0.1782, 0.9873, 0.628], ["O", 0.9032, 0.6798, 0.7759], ["O", 0.678, 0.3484, 0.9611], ["Sr", 0.1102, 0.5138, 0.7384], ["Sr", 0.663, 0.0475, 0.8348], ["Sr", 0.6178, 0.173, 0.7525], ["O", 0.4353, 0.3119, 0.6825], ["Sr", 0.2982, 0.3126, 0.9389], ["O", 0.5374, 0.215, 0.8408], ["Be", 0.3826, 0.8369, 0.947], ["O", 0.9638, 0.4597, 0.963], ["O", 0.8723, 0.3701, 0.6476], ["Be", 0.6339, 0.9611, 0.9494], ["Sr", 0.5247, 0.1453, 0.9307], ["O", 0.9545, 0.834, 0.701], ["O", 0.8468, 0.1972, 0.603], ["Sr", 0.3489, 0.8711, 0.791], ["O", 0.3094, 0.6955, 0.9615], ["Be", 0.5841, 0.4492, 0.682], ["Be", 0.4653, 0.657, 0.7206], ["Sr", 0.9147, 0.5801, 0.692], ["Sr", 0.9726, 0.0522, 0.8556], ["O", 0.297, 0.599, 0.6003], ["Be", 0.9093, 0.2275, 0.7198], ["O", 0.2657, 0.6379, 0.8215], ["O", 0.4691, 0.1122, 0.6529], ["Sr", 0.5374, 0.8147, 0.8931], ["O", 0.9161, 0.2106, 0.8341], ["O", 0.8417, 0.4092, 0.7723], ["O", 0.5954, 0.6721, 0.7362], ["O", 0.0392, 0.2537, 0.7365], ["O", 0.7076, 0.3487, 0.603], ["O", 0.153, 0.8555, 0.9633], ["Be", 0.0522, 0.9365, 0.8992], ["Sr", 0.1692, 0.6506, 0.634], ["Sr", 0.836, 0.5921, 0.6275], ["Sr", 0.5074, 0.3177, 0.629], ["Sr", 0.9779, 0.7874, 0.8193], ["O", 0.1815, 0.3103, 0.7963], ["O", 0.1189, 0.3263, 0.9628]]}, "definitions": "The barrier for holes is the channel's valence edge less the insulator's, and that for electrons is the insulator's conduction edge less the channel's. By our own rule, the glass's valence edge passes over one filled level for every 20 anions, which in oxides usually puts it 0.2 to 0.7 eV under the highest, and with nitrogen can put it further. Its conduction edge passes over up to as many empty levels that are spread over fewer than ten atoms.", "notes_on_the_results": {"known_limit": "Against 12 measured cases on GaN and SiC, ten of this method's conduction edges were within about 0.8 eV, as often high as low. MgO's was about 3 eV too low, and that of an oxide of Al and Ti 1.5 eV too high. So a change in the barrier for electrons between insulators was no better than predicting none. "}, "run_times": ["r²SCAN and HSE06 on the channel's crystal (4 atoms): 11 s on 16 vCPUs (Intel Xeon).", "melt, quench and vibrations of the glass with PET-MAD, 6 runs (116 atoms): 2,767 to 3,716 s each on 4 vCPUs (AMD EPYC).", "r²SCAN relaxation of the glass in the DFT code, 6 runs (116 atoms): 220 to 583 s each on 16 vCPUs (AMD EPYC, Intel Xeon).", "levels of the glass in the DFT code, once with HSE06 and twice with dielectric-dependent PBE0, 6 runs (116 atoms): 228 to 408 s each on 16 vCPUs (AMD EPYC, Intel Xeon).", "melt and quench of the insulator on the channel with PET-MAD, 10 runs (297 atoms): 1,052 to 1,552 s each on 16 vCPUs (AMD EPYC, Intel Xeon).", "r²SCAN relaxation of the stack in the DFT code, 10 runs (387 atoms): 393 to 773 s each on 16 vCPUs (AMD EPYC, Intel Xeon)."]}